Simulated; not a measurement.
{"formula": "TcCl3", "space_group": "C2/m", "property": "lattice thermal conductivity", "of": {"temperature_K": 300}, "method": {"name": "the phonons' Boltzmann equation with three-phonon, four-phonon and isotope scattering but none by spins, and wave-like tunnelling between branches, on forces from r²SCAN+rVV10", "program": "The DFT code, phono3py 4.13 and FourPhonon 1.3, with our own scripts for the force constants", "known_error": "In our test of r²SCAN+rVV10 near 300 K on 14 crystals of layers or chains, and none of molecules, it was typically a factor of 1.4 from the measured value, and mostly too high. None of those was a metal or a magnet, or held hydrogen."}, "notes": ["The conductivity is a mean over directions, for the perfect lattice as it is at 0 K, whether or not that survives to this temperature.", "The force constants were fitted to the forces in 86 randomly displaced supercells, without the long-range forces of Born charges, for which the crystal's gap in r²SCAN+rVV10 is too narrow.", "Across weak bonds the value is the least sure: in three layered crystals, other random supercells moved it by 11 to 24%, and the ratio of the best direction to the worst by up to 37%.", "The forces are those of the antiferromagnetic state that was calculated, at 0 K. Heat that the spins carry is left out, and so is their scattering of phonons. That scattering would lower the lattice's part, above all where the spins are disordered. In our test at 300 K, MnF₂, MnO and MnTe, and NiO and Fe₂O₃ with a U, came out at 0.7 to 1.4 times their measured conductivities, but Cr₂O₃ at 3.4 times.", "The strongest bonds set the cubic forces' share, which says little of a loosely held atom.", "The carriers' medians are weighted by the heat that each mode carries, and that of the free path needn't be the product of the other two. These medians follow whichever modes still carry the heat, so more scattering can raise them.", "The carriers' speed along a direction is only its part that way, and the figures that name no direction are of the mean.", "Branches are counted from the lowest at each wavevector.", "The phonons' mesh has 1,386 wavevectors, and a listed mode's share of the heat is that of all its equivalent wavevectors together. The modes nearest Γ also stand for the longer waves that the mesh misses, so their shares, and those of the lowest frequencies, depend on the mesh.", "Tunnelling between branches is in the conductivity, and is left out of the shares of the heat and of the medians.", "The grains' walls are taken to scatter every phonon. The values by axis within one grain include tunnelling.", "An element's sites are numbered in the order in which the structure lists them.", "The heat capacity and the diffusivity too are the vibrations' alone.", "Tc is taken as one isotope, and the defects that radioactive decay leaves in a real crystal, which lower its conductivity, are left out.", "Wavevectors q are in the reciprocal axes of the conventional cell.", "The remaining notes are on the crystal's structure and ground state.", "A real form can lie above another if it is made at high pressure or temperature. DFT can also misrank two forms, as r²SCAN puts rutile above anatase, and hcp Co above bcc.", "Without a U, the gap in r²SCAN+rVV10 of a compound with moments on an open d shell can be several times too narrow.", "r²SCAN+rVV10 can choose the wrong magnetic order, or give one to a crystal that really has none."], "caution": "The crystal's structure or ground state is in some doubt; see the notes after the results.", "structure": {"cell": {"a": 6.027, "b": 9.573, "c": 6.208, "beta": 107.9}, "sites": [["Tc", "4g", 0, 0.1408, 0], ["Cl", "4i", 0.249, 0, 0.2695], ["Cl", "8j", 0.2349, 0.3306, 0.2201]], "relaxed_in": "r²SCAN+rVV10", "starting_structure": "a measured one from the Crystallography Open Database"}, "values": {"conductivity_W_per_m_K": 7.4, "conductivity_by_axis_W_per_m_K": {"a": 9.9, "b": 11, "c": 2.1}, "principal_conductivities_W_per_m_K": [1.2, 9.9, 11], "isotopically_pure_conductivity_W_per_m_K": 7.5, "conductivity_in_100_nm_grains_W_per_m_K": 4.6, "conductivity_by_axis_within_one_100_nm_grain_W_per_m_K": {"a": 6.1, "b": 6.9, "c": 1.2}, "frequency_below_which_heat_is_carried_in_100_nm_grains_cm-1": {"50%": 64, "90%": 140}, "percent_of_heat_by_the_lowest_three_branches_in_100_nm_grains": 80, "lattice_thermal_diffusivity_mm2_per_s": 4.2, "isochoric_heat_capacity_MJ_per_m3_K": 1.75, "heat_carriers": {"median_free_path_nm": 48, "median_speed_km_per_s": 2.7, "median_lifetime_ps": 15, "percent_of_heat_capacity_that_carries_half_the_heat": 1.7}, "heat_carriers_along_the_best_direction": {"median_speed_km_per_s": 2.5, "median_lifetime_ps": 14, "percent_of_heat_capacity_that_carries_half_the_heat": 0.89}, "heat_carriers_along_the_worst_direction": {"median_speed_km_per_s": 1.4, "median_lifetime_ps": 32, "percent_of_heat_capacity_that_carries_half_the_heat": 0.19}, "frequency_below_which_heat_is_carried_cm-1": {"50%": 52, "90%": 115}, "percent_of_heat_by_frequency_cm-1": {"0 to 20": 8, "20 to 40": 30, "40 to 60": 21, "60 to 80": 15, "80 to 100": 11, "100 to 120": 6, "120 to 140": 3, "140 to 160": 2, "over 160": 4}, "percent_of_heat_by_branch": {"1": 18, "2": 29, "3": 39, "4": 4, "5": 1, "6": 3, "7 to 24": 6}, "modes_that_carry_the_most_heat": [{"branch": 3, "at": "q = (0, 1/7, 1/9)", "equivalent_wavevectors": 4, "frequency_cm-1": 31, "speed_km_per_s": 5.4, "lifetime_ps": 50, "percent_of_heat": 2.4}, {"branch": 3, "at": "q = (1/11, 0, 0)", "equivalent_wavevectors": 2, "frequency_cm-1": 24, "speed_km_per_s": 4.6, "lifetime_ps": 110, "percent_of_heat": 2.0}, {"branch": 3, "at": "q = (1/11, 0, −1/9)", "equivalent_wavevectors": 2, "frequency_cm-1": 24, "speed_km_per_s": 4.3, "lifetime_ps": 100, "percent_of_heat": 1.9}, {"branch": 3, "at": "q = (1/11, 1/7, −1/9)", "equivalent_wavevectors": 4, "frequency_cm-1": 37, "speed_km_per_s": 5.1, "lifetime_ps": 41, "percent_of_heat": 1.7}, {"branch": 3, "at": "q = (0, 1/7, 0)", "equivalent_wavevectors": 2, "frequency_cm-1": 29, "speed_km_per_s": 5.8, "lifetime_ps": 60, "percent_of_heat": 1.7}, {"branch": 3, "at": "q = (1/11, 1/7, 0)", "equivalent_wavevectors": 4, "frequency_cm-1": 37, "speed_km_per_s": 5.2, "lifetime_ps": 40, "percent_of_heat": 1.6}, {"branch": 2, "at": "q = (1/11, 0, 0)", "equivalent_wavevectors": 2, "frequency_cm-1": 16, "speed_km_per_s": 3.0, "lifetime_ps": 160, "percent_of_heat": 1.3}, {"branch": 2, "at": "q = (0, 1/7, 0)", "equivalent_wavevectors": 2, "frequency_cm-1": 15, "speed_km_per_s": 2.9, "lifetime_ps": 180, "percent_of_heat": 1.3}], "heat_capacity_weighted_anharmonic_linewidth_percent_of_frequency": 0.93, "cubic_forces_at_classical_thermal_displacements_percent_of_harmonic": 16, "four_phonon_percent_of_heat_carrying_phonons_scattering": 6, "tunnelling_percent_of_conductivity": 1}, "ground_state": {"method": "r²SCAN+rVV10", "program": "dft", "energy_above_hull_meV_per_atom": 18, "magnetic_order": "antiferromagnetic", "kind_of_order_is_decided_in_this_method": false}, "notes_on_the_results": {"notes": ["The direction of the lowest principal value lies 1° from the normal to a and b.", "The conductivity would be 9% higher without four-phonon scattering, and 7% lower in the relaxation-time approximation.", "Our own correction for the longest sound waves, which phono3py's mesh samples poorly, gives 9% of the conductivity.", "By the fitted force constants, the lowest optical mode at Γ is 108 cm⁻¹, with 92% of its kinetic energy on Cl (83% on Cl2); and the lowest mode of the waves that double the cell, at q = (0, 0, 1/2), is 20 cm⁻¹, moving the atoms mostly along a, with 52% of its kinetic energy on Cl (35% on Cl2 and 17% on Cl1) and 48% on Tc. Under 40 cm⁻¹ the fit can be off by tens of cm⁻¹, and can hide a weak instability. A mode can be low because its atoms are heavy, so these shares needn't show which atom is held most loosely.", "A separate calculation of its harmonic spectrum, by frozen waves, found no imaginary mode at its own wavevectors.", "The remaining notes are on the crystal's structure and ground state.", "The crystal lies 18 meV per atom above another structure of this formula, a measured one (COD 4103494) in space group R-3m.", "The magnetic order is undecided, since the lowest states are too close to rank with confidence."]}, "run_times": {"this_property": ["Drawing of randomly displaced supercells: 1 s on 4 vCPUs (Intel Xeon).", "r²SCAN+rVV10 single point, 90 runs (spin-polarised): from 49 s (48 atoms, 18 k-points) to 8.5 min (80 atoms, 20 k-points) on 16 vCPUs, summing to 3.9 h.", "phono3py and FourPhonon, phonon Boltzmann transport with three-phonon scattering and randomly sampled four-phonon processes, after a fit of force constants to given forces (8 atoms, 1,386 three-phonon q-points): 7.3 min on 16 vCPUs (AMD EPYC).", "Together these used 65 vCPU-hours."]}}